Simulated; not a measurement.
{"formula": "VOF", "space_group": "P2_1/c", "property": "altermagnetism and spin splitting", "method": {"name": "r²SCAN+U (U = 1 eV on V)", "program": "dft", "known_error": "Its classing of a given order agreed with a second analysis for all 137 antiferromagnets in our tests, so it is as sure as the calculated order and structure."}, "notes": ["These values belong to the calculated collinear order, which may well not be the real one, and another order would have others.", "The remaining notes are on the crystal's structure and ground state.", "In our tests on oxides, the gap in r²SCAN with a U missed measured ones by 0.5 eV on average, and was about as often too wide as too narrow.", "r²SCAN+U can choose the wrong magnetic order, or give one to a crystal that really has none."], "structure": {"cell": {"a": 5.058, "b": 4.881, "c": 5.046, "beta": 101.95}, "sites": [["V", "4e", 0.1953, 0.0327, 0.2941], ["O", "4e", 0.0439, 0.7472, 0.5097], ["F", "4e", 0.4524, 0.2015, 0.6342]], "relaxed_in": "r²SCAN+U (U = 1 eV on V)", "starting_structure": "a calculated one from the Alexandria database"}, "values": {"is_altermagnet": false, "largest_spin_moment_within_a_sphere_μB": 1.56, "best_other_order_less_best_altermagnet_meV_per_magnetic_atom": -1.5}, "ground_state": {"method": "r²SCAN+U", "program": "dft", "energy_above_hull_meV_per_atom": 15, "magnetic_order": "antiferromagnetic"}, "notes_on_the_results": {"notes": ["In the calculated order, spins are opposed in all of the V–V pairs at 3.11 Å and in all at 3.17 Å. The real crystal's pattern can be another.", "It isn't an altermagnet, since an inversion takes one spin's atoms to the other's, which makes the two spins' bands the same at every k-point. Of the orders that were searched, the best altermagnet lies 1.5 meV per V higher. That compares the best order of each sort on the structure and k-points of the search's rougher runs, and so leaves out what each gains by relaxing.", "The remaining notes are on the crystal's structure and ground state.", "The crystal lies 15 meV per atom above another structure of this formula, one from our own calculations in space group Pmn2_1."]}}